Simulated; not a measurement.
{"formula": "CaSn2I6", "space_group": "R-3m", "property": "relaxed structure and formation energy", "method": {"name": "r²SCAN+rVV10", "program": "our DFT code", "known_error": "On layered crystals in our tests, it missed measured formation enthalpies by 0.08 eV per atom and volumes by 1.9% on average. Its competing phases and elements may have used any of our builds. Put on one zero, their energies agreed within 0.13 meV per atom in nine of ten, but about one magnetic run in fifty ended in another state."}, "notes": ["A learned potential took the relaxation's first steps, and DFT finished it. No distortion of lower symmetry was looked for, except any that an order of spins or orbitals brings, so the crystal may be unstable against one.", "The values with spin–orbit coupling rest on a further run, with no atom moved. All the others leave it out. In our tests on six compounds, our DFT code and VASP differed by 0.01 eV per atom on average in the coupling's effect on the formation energy.", "The hull is built from a list of measured and predicted phases of these elements, in the same method. Most of those were relaxed by a learned potential and then loosely by DFT, which in a few left the potential's cell as it was.", "A label such as I1 counts that element's sites, in the structure's order.", "Through its 6 I, Ca shares edges with 6 Ca. Through its 6 I, Sn shares edges with 6 Sn.", "The formation energy is relative to fcc Ca, grey Sn and solid I₂.", "The gap of a halide in r²SCAN+rVV10 is typically 25 to 35% too narrow, by our tests.", "With spin–orbit coupling a gap in r²SCAN+rVV10 is usually too narrow, so it needn't be nearer the real one than the gap without."], "structure": {"cell": {"a": 4.473, "c": 63.27}, "sites": [["Ca", "3a", 0, 0, 0], ["Sn", "6c", 0, 0, 0.4444], ["I", "6c", 0, 0, 0.0817], ["I", "6c", 0, 0, 0.1928], ["I", "6c", 0, 0, 0.3054]], "relaxed_in": "r²SCAN+rVV10", "before_relaxation": {"source": "a calculated one, made by putting other elements into a structure from the Materials Project or the Crystallography Open Database and relaxing it with the learned potential PET-OMat", "space_group": "R-3m", "cell": {"a": 4.579, "c": 67.297}, "sites": [["Ca", "3a", 0, 0, 0], ["Sn", "6c", 0, 0, 0.4442], ["I", "6c", 0, 0, 0.0836], ["I", "6c", 0, 0, 0.1952], ["I", "6c", 0, 0, 0.3075]]}}, "values": {"formation_energy_eV_per_atom": -0.964, "energy_above_hull_meV_per_atom": 1, "cohesive_energy_eV_per_atom": 2.95, "band_gap_eV": 2.17, "gap_is_direct": true, "least_direct_gap_eV": 2.17, "density_g_per_cm3": 4.72, "volume_Å3_per_atom": 40.61, "magnetic_order": "none", "formation_energy_with_spin_orbit_eV_per_atom": -0.944, "band_gap_with_spin_orbit_eV": 1.97, "least_direct_gap_with_spin_orbit_eV": 1.97, "dimensions_of_bonding": 2, "is_polar": false, "nearest_neighbours_Å": {"Ca–I": 3.13, "Sn–I": 3.18}, "neighbours": {"Ca": "6 I at 3.13 Å [CaI₆ octahedron]", "Sn": "6 I at 3.18 Å [SnI₆ octahedron]", "I1": "3 Sn at 3.18 Å", "I2": "3 Sn at 3.18 Å", "I3": "3 Ca at 3.13 Å"}, "lowest_mixture_of_other_formulas": [{"formula": "SnI2", "space_group": "P3m1", "share_of_atoms": 0.5, "formation_energy_eV_per_atom": -0.523, "structure_is_by_analogy": true}, {"formula": "Ca2SnI6", "space_group": "P-31m", "share_of_atoms": 0.5, "formation_energy_eV_per_atom": -1.408, "structure_is_from": "Alexandria"}], "energy_above_that_mixture_meV_per_atom": 1}, "notes_on_the_results": {"notes": ["The strongest bonds, judged by their lengths, form layers, and the shortest contact between those is I–I at 4.19 Å.", "Another structure of this formula, one from Alexandria in space group C2/m, lies 1 meV per atom below the crystal, which counts as a tie, and has nearly the same volume.", "No moments survive from a start with parallel spins.", "The band gap is direct, at Γ."]}, "run_times": {"relaxation_and_ground_state": ["Our DFT code, r²SCAN+rVV10 single point, 2 runs (9 atoms, 25 k-points): 9 s and 24 s (spin-polarised) on 4 vCPUs (Intel Xeon).", "Our DFT code, r²SCAN+rVV10 relaxation (9 atoms, 25 k-points, 6 steps): 23 s on 4 vCPUs (AMD EPYC).", "Our DFT code, r²SCAN+rVV10 relaxation (9 atoms, 169 k-points, 2 steps): 7 s on 16 vCPUs (AMD EPYC).", "Our DFT code, r²SCAN+rVV10 single point with band energies, 3 runs (9 atoms, 25 k-points): from 8 s (bands at 6 k-points) to 20 s (bands at 35 k-points) on 4 vCPUs, summing to 40 s.", "Our DFT code, r²SCAN+rVV10+SOC single point with band energies, 2 runs (9 atoms, 25 k-points): 8 s (bands at 10 k-points) and 18 s (with a search for the band edges over many further k-points) on 16 vCPUs.", "Together these used 15 vCPU-minutes."]}}